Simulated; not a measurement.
{"material": "amorphous As₄₅Se₅₅", "family": "selector and phase-change alloys", "design": {"base": "Se", "second": "As", "second_percent": 45, "third": null, "third_percent": 0, "fourth": null, "fourth_percent": 0}, "nominal_atomic_percent": {"As": 45.0, "Se": 55.0}, "method": "One cell of this glass, which learned potentials quenched from the melt and DFT then relaxed. One cell's values scatter about the glass's. The melts were cooled under a load, which was chosen to bring six trial glasses near their measured densities. So fast a quench leaves more disorder than a real glass has, and the composition may really crystallise or unmix. VASP then calculated the cells in r²SCAN+rVV10 at one k-point, without spin. A cell counts as relaxed if no force is over 0.15 eV/Å. A learned potential proposes how the ions follow a strain or a field, and directions in which it slides are pinned. That can leave one cell's modulus a fifth too high. The moduli are Voigt's averages, an upper bound. Neighbours are counted within 0.4 Å of the sum of their covalent radii but not across four-membered rings, and their means are over the atoms. The mean bond length averages each kind of bond's median. The formation energy is from the elements' crystals and molecules, whose runs had their own cutoff and k-meshes, with no correction. The electrons' responses are plain r²SCAN's. The spectrum is of independent electrons on a finer mesh, with the empty bands raised by HSE06's shift. Tauc's line is fitted where α is 100,000 to 400,000 per cm. The index is at 1550 nm, from that spectrum alone. The index leaves out the defects' absorption, below the Tauc gap or under 0.25 eV in r²SCAN. A nearly gapless cell's index can be a fifth from the others'.", "check_against_measurements": {"summary": "Against measurements on chalcogenide films and glasses, this method's mean error, and its root-mean-square error in a change, were: density 3% low and 4% (32 cases, and 1 with no value); Young's modulus 14% low and 20% (32 cases); index 7% high and 11% (18 cases); dielectric constant κ 4% high and 24% (8 cases, and 2 with no value); Tauc gap 22% low and 29% (27 cases). Over amorphous materials of all sorts, they were 1% high and 2% for 50 bond lengths, and 1% high and 13% for 53 coordination numbers. Between like materials the Tauc gap did no better than predicting no change. There were too few cases to judge dielectric constant κ. No formation energy or thermal conductivity was compared.", "properties": {"density": {"bar": "met", "least_change_taken_as_resolved": "10%"}, "Young's modulus": {"bar": "missed, with an error in a change of 20%, against a bar of 13% and 44% for predicting no change", "least_change_taken_as_resolved": "22%"}, "refractive index": {"bar": "missed, with an error in a change of 11%, against a bar of 3.5% and 22% for predicting no change", "least_change_taken_as_resolved": "13%"}, "mean bond length": {"bar": "missed, with an error in a change of 2.7% among films, against a bar of 2% and 22% for predicting no change", "least_change_taken_as_resolved": "4%"}, "mean coordination number": {"bar": "missed, with an error in a change of 13% (15% among films), against a bar of 10% and 69% for predicting no change", "least_change_taken_as_resolved": "17%"}}, "failed": {"Tauc gap, between like materials": "an error in a change of 29%, against a bar of 9% and 24% for predicting no change"}}, "atoms_in_the_cell": {"As": 46, "Se": 56}, "density_g_per_cm3": 4.449, "youngs_modulus_gpa": 16.568, "mean_coordination": 2.451, "mean_bond_length_angstrom": 2.438, "formation_energy_ev_per_atom": -0.031, "static_dielectric_constant": 10.64, "refractive_index": 2.907, "tauc_gap_ev": 1.504, "bulk_modulus_gpa": 15.026, "shear_modulus_gpa": 6.294, "electronic_dielectric_constant": 8.078, "hse06_gap_between_levels_at_gamma_ev": 1.634, "failures": [], "structure_from_the_learned_potential": {"cubic_cell_side_angstrom": 14.312, "positions_angstrom": {"As": [[8.549, 11.015, 4.145], [9.012, 10.673, 11.133], [6.835, 13.861, 2.474], [7.194, 7.38, 0.621], [2.922, 1.219, 12.117], [3.498, 10.303, 9.651], [10.908, 4.592, 3.052], [11.86, 13.859, 9.921], [13.565, 1.685, 5.846], [5.936, 11.941, 6.454], [8.847, 7.676, 7.066], [13.935, 6.331, 1.289], [5.418, 4.022, 11.762], [13.114, 13.303, 14.072], [5.97, 2.436, 4.197], [10.254, 7.862, 3.834], [5.402, 13.38, 9.793], [7.278, 5.741, 6.802], [0.036, 2.618, 8.03], [2.687, 7.337, 1.685], [13.171, 12.67, 6.1], [10.099, 12.535, 12.353], [10.393, 0.524, 6.927], [4.617, 5.736, 13.495], [5.484, 8.207, 6.127], [10.677, 1.657, 1.778], [13.6, 8.425, 2.581], [7.125, 2.321, 7.811], [11.357, 7.974, 10.997], [9.975, 6.217, 9.852], [1.234, 11.108, 9.019], [7.558, 1.946, 13.859], [5.25, 6.849, 3.965], [1.412, 11.061, 0.893], [5.022, 11.944, 0.128], [0.343, 3.867, 12.727], [3.56, 1.308, 1.631], [1.798, 4.181, 5.8], [0.793, 14.112, 2.928], [4.894, 7.235, 9.501], [1.28, 10.358, 6.679], [8.265, 12.769, 13.996], [13.886, 5.711, 11.209], [9.084, 11.889, 7.953], [2.137, 8.945, 11.261], [12.487, 2.814, 11.965]], "Se": [[1.203, 1.482, 1.193], [12.259, 6.572, 12.752], [4.506, 1.3, 10.288], [4.457, 10.277, 5.466], [5.88, 11.68, 2.403], [5.258, 2.975, 6.43], [1.928, 3.16, 11.065], [5.748, 7.791, 13.008], [5.349, 0.087, 4.294], [3.691, 7.179, 7.367], [9.0, 13.269, 3.445], [0.917, 12.437, 13.269], [1.104, 7.599, 14.156], [11.259, 2.401, 5.694], [6.958, 10.653, 8.24], [1.534, 5.302, 2.307], [12.395, 4.227, 9.978], [8.182, 7.829, 9.359], [2.564, 12.559, 2.38], [6.238, 5.205, 0.947], [1.546, 8.729, 3.348], [12.227, 3.508, 1.356], [0.068, 3.337, 4.333], [8.809, 4.015, 7.327], [0.368, 8.936, 9.623], [13.165, 12.894, 2.162], [10.947, 6.639, 7.669], [10.381, 1.346, 9.204], [9.911, 1.305, 13.818], [13.639, 13.763, 8.25], [11.72, 11.357, 13.66], [2.991, 6.7, 10.868], [3.479, 10.064, 0.081], [6.919, 10.802, 13.445], [10.223, 10.004, 2.699], [7.285, 5.59, 4.382], [0.281, 4.947, 7.526], [4.239, 13.188, 7.679], [13.506, 0.791, 11.201], [10.635, 10.63, 9.318], [5.695, 4.96, 9.559], [8.983, 3.166, 2.588], [4.2, 2.438, 13.865], [12.554, 7.42, 4.504], [10.267, 6.577, 1.791], [13.171, 10.307, 6.602], [3.925, 3.221, 3.13], [6.986, 14.249, 12.586], [7.77, 3.612, 12.105], [3.968, 12.059, 11.216], [1.234, 12.604, 5.717], [9.64, 8.752, 12.473], [2.231, 2.166, 7.069], [8.045, 0.624, 6.335], [10.133, 10.982, 5.992], [6.227, 8.551, 2.582]]}}, "structure_relaxed_by_dft": {"cubic_cell_side_angstrom": 14.32, "positions_angstrom": {"As": [[8.588, 11.082, 4.115], [9.046, 10.664, 11.101], [6.805, 13.903, 2.495], [7.086, 7.335, 0.529], [2.954, 1.233, 12.276], [3.641, 10.236, 9.73], [10.665, 4.685, 3.051], [11.859, 13.98, 9.945], [13.576, 1.602, 5.788], [6.012, 11.963, 6.518], [8.999, 7.692, 7.117], [13.937, 6.287, 1.226], [5.523, 4.009, 11.763], [13.095, 13.337, 14.076], [5.97, 2.404, 4.327], [10.081, 7.918, 3.716], [5.276, 13.344, 9.953], [7.336, 5.815, 6.839], [0.013, 2.555, 8.017], [2.63, 7.391, 1.762], [13.18, 12.546, 6.186], [10.087, 12.568, 12.333], [10.406, 0.533, 6.912], [4.48, 5.784, 13.263], [5.54, 8.262, 6.072], [10.632, 1.621, 1.877], [13.468, 8.402, 2.533], [7.235, 2.352, 7.855], [11.402, 7.936, 11.122], [10.093, 6.144, 9.924], [1.441, 11.025, 8.89], [7.667, 2.016, 13.899], [5.257, 6.922, 3.915], [1.388, 11.109, 0.877], [4.966, 11.997, 0.118], [0.278, 3.829, 12.908], [3.595, 1.325, 1.677], [1.881, 4.006, 5.796], [0.817, 14.137, 2.905], [4.981, 7.144, 9.405], [1.383, 10.277, 6.536], [8.187, 12.819, 13.903], [14.024, 5.842, 11.493], [9.139, 11.825, 7.907], [2.212, 8.872, 11.273], [12.413, 2.95, 11.92]], "Se": [[1.252, 1.484, 1.139], [12.208, 6.529, 12.941], [4.333, 1.239, 10.272], [4.502, 10.332, 5.453], [5.983, 11.665, 2.314], [5.252, 2.879, 6.578], [1.897, 3.158, 11.238], [5.696, 7.812, 12.87], [5.345, 0.033, 4.339], [3.769, 7.154, 7.286], [9.005, 13.352, 3.44], [0.895, 12.49, 13.263], [1.1, 7.634, 14.168], [11.258, 2.327, 5.578], [7.021, 10.618, 8.262], [1.53, 5.337, 2.325], [12.674, 4.479, 9.984], [8.248, 7.739, 9.404], [2.596, 12.574, 2.355], [5.892, 5.322, 0.958], [1.358, 8.766, 3.376], [12.166, 3.512, 1.57], [0.052, 3.313, 4.334], [8.858, 4.056, 7.207], [0.386, 8.982, 9.686], [13.215, 12.894, 2.151], [11.083, 6.622, 7.759], [10.427, 1.479, 9.153], [9.994, 1.267, 13.879], [13.654, 13.742, 8.319], [11.689, 11.397, 13.67], [3.041, 6.637, 10.743], [3.471, 10.109, 0.089], [6.778, 10.955, 13.194], [10.189, 10.066, 2.609], [7.148, 5.481, 4.413], [0.431, 4.878, 7.524], [4.264, 13.118, 7.75], [13.498, 0.957, 11.206], [10.686, 10.579, 9.302], [5.647, 4.798, 9.497], [8.862, 3.126, 2.502], [4.329, 2.451, 13.943], [12.355, 7.411, 4.429], [10.105, 6.601, 1.679], [13.271, 10.2, 6.702], [3.936, 3.206, 3.214], [7.109, 0.113, 12.452], [7.879, 3.801, 12.263], [3.687, 12.102, 11.274], [1.224, 12.593, 5.741], [9.632, 8.772, 12.498], [2.172, 1.952, 7.041], [8.06, 0.669, 6.318], [10.187, 10.897, 5.933], [6.382, 8.573, 2.572]]}}, "run_times": ["melt and quench on a learned NEP in LAMMPS, and an anneal on PET-MAD-S 1.6, 6 runs (98 to 102 atoms): 1,092 to 1,535 s each on 4 vCPUs (AMD EPYC).", "r²SCAN+rVV10 relaxation in VASP, 6 runs (98 to 102 atoms): 554 to 2,174 s each on 16 vCPUs (AMD EPYC, Intel Xeon).", "r²SCAN response to a field in VASP, 4 runs (98 to 102 atoms): 1,520 to 2,463 s each on 16 vCPUs (AMD EPYC).", "r²SCAN+rVV10 force constants in VASP, 4 runs (98 to 102 atoms): 531 to 682 s each on 16 vCPUs (AMD EPYC).", "r²SCAN+rVV10 elastic constants in VASP, 6 runs (98 to 102 atoms): 700 to 1,324 s each on 16 vCPUs (AMD EPYC, Intel Xeon).", "HSE06 levels in VASP, 4 runs (98 to 102 atoms): 207 to 293 s each on 16 vCPUs (AMD EPYC, Intel Xeon).", "r²SCAN optical spectrum in VASP, 4 runs (98 to 102 atoms): 321 to 637 s each on 16 vCPUs (AMD EPYC)."]}